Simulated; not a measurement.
{"formula": "NaBiMgCl6", "space_group": "P-31c", "property": "orbital make-up of the electronic states", "method": {"name": "r²SCAN+rVV10, with Löwdin's projections of the states", "program": "our DFT code", "known_error": "In our tests on 61 crystals, our DFT code and VASP agreed within 0.05 eV on a centre and 1 point on a share nine times in ten, but another choice of orbitals often changes a share by 10 to 60% of itself, and typically moves a centre by 0.1 eV, or by 0.3 for an early metal's d and 0.7 for a metal's p."}, "notes": ["Our DFT code projects the states on free atoms' orbitals, made orthogonal by Löwdin's method, and our own script averages over energy, so counts and shares are approximate.", "A shell's centre is the mean energy of the middle 80% of its filled states, over all its element's atoms, and its marks are the means around their 10% and 90% points. Its count includes its share of the bonds, so a formally empty shell has one too.", "Energies are from the valence-band top, and states are counted down to −17 eV. A shell may have gaps between its marks, so its centre is a mean and needn't be a level. Weight in a distant band can pull a mark far out, and the centre too.", "The shares of the highest filled and the lowest empty state are means over any states that are degenerate with them. Those within 0.3 eV can differ, since a flatter band nearby can outweigh that state.", "The rest of the states lies in shells that aren't named, such as most elements' outer s, or in no orbital, as between the atoms. Most metals' empty p shells aren't projected on, so their neighbours' counts and shares take in part of that weight.", "These states are calculated without spin–orbit coupling, which would split Bi 6p.", "The remaining notes are on the crystal's structure and ground state.", "Without spin–orbit coupling, the gap in r²SCAN+rVV10 of a compound of Pb, Bi or Po can be far wider than the real one, as it is in PbTe and Bi₂Te₃.", "With spin–orbit coupling a gap in r²SCAN+rVV10 is usually too narrow, so it needn't be nearer the real one than the gap without."], "structure": {"cell": {"a": 6.669, "c": 11.983}, "sites": [["Na", "2b", 0, 0, 0], ["Bi", "2c", "1/3", "2/3", 0.25], ["Mg", "2d", "2/3", "1/3", 0.25], ["Cl", "12i", 0.0247, 0.3635, 0.6285]], "relaxed_in": "r²SCAN+rVV10", "starting_structure": "a calculated one from the Alexandria database"}, "values": {"filled_shells": {"Bi 6s": {"electrons_per_atom": 2.0, "centre_eV": -8.63, "lower_mark_eV": -12.6, "upper_mark_eV": -1.1}, "Bi 6p": {"electrons_per_atom": 1.8, "centre_eV": null, "lower_mark_eV": null, "upper_mark_eV": -2.4}, "Cl 3p": {"electrons_per_atom": 5.6, "centre_eV": -1.67, "lower_mark_eV": -3.3, "upper_mark_eV": -0.5}}, "shares_within_0.3_eV_of_the_valence_band_top_percent": {"Cl 3p": 85, "Bi 6s": 14, "the rest": 1}, "shares_within_0.3_eV_of_the_conduction_band_bottom_percent": {"Bi 6p": 66, "Cl 3p": 24, "the rest": 11}, "shares_of_the_highest_filled_state_percent": {"Cl 3p": 86, "Bi 6s": 13, "the rest": 1}, "shares_of_the_lowest_empty_state_percent": {"Bi 6p": 62, "Cl 3p": 20, "the rest": 17}}, "ground_state": {"method": "r²SCAN+rVV10", "program": "our DFT code", "energy_above_hull_meV_per_atom": 1, "magnetic_order": "none"}, "notes_on_the_results": {"notes": ["Part of Bi 6p lies far down, among the s bands, which pull its lower mark down to −14.0 eV, and can pull its centre too, which comes out at −4.55 eV, so neither is given as a value."]}, "run_times": {"this_property": ["Our DFT code, r²SCAN+rVV10 single point with density of states (18 atoms, 75 k-points, 500-point k-mesh for the density of states): 17 s on 16 vCPUs (Intel Xeon)."]}}